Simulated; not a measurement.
{"formula": "BaCuZn4", "space_group": "C2/m", "property": "relaxed structure and formation energy", "method": {"name": "r²SCAN", "program": "dft", "known_error": "On alloys and other crystals with few anions or none in our tests, it missed measured formation enthalpies by 0.05 eV per atom and volumes by 1.5% on average. Its competing phases and elements may have used any of our builds. Put on one zero, their energies agreed within 0.13 meV per atom in nine of ten, but about one magnetic run in fifty ended in another state."}, "notes": ["The hull is built from a list of measured and predicted phases of these elements, in the same method. Most of those were relaxed by a learned potential and then loosely by DFT, which in a few left the potential's cell as it was.", "In our tests the cohesive energies of 22 transition metals missed by 0.4 eV per atom on average, and a compound carries its elements' errors in proportion.", "The states at the Fermi level are averaged over about 0.1 eV.", "A label such as Zn1 counts that element's sites, in the structure's order.", "The formation energy is relative to bcc Ba, fcc Cu and hcp Zn.", "Our list of phases has no other structure of this formula, so none was compared."], "values": {"formation_energy_eV_per_atom": -0.115, "energy_above_hull_meV_per_atom": 110, "cohesive_energy_eV_per_atom": 2.08, "band_gap_eV": 0.0, "states_at_fermi_level_per_eV_per_atom": 0.45, "unenhanced_sommerfeld_coefficient_mJ_per_K2_per_mol_of_atoms": 1.07, "density_g_per_cm3": 6.23, "volume_Å3_per_atom": 20.54, "magnetic_order": "none", "dimensions_of_bonding": 3, "is_polar": false, "nearest_neighbours_Å": {"Cu–Zn": 2.41, "Ba–Zn": 3.34}, "neighbours": {"Ba": "12 Zn at 3.34 to 3.77 Å, 1 Cu at 3.66 Å and 2 Ba at 3.87 Å", "Cu": "7 Zn at 2.41 to 2.76 Å, 1 Cu at 2.58 Å and 1 Ba at 3.66 Å [1 more Cu at 3.11 Å]", "Zn1": "2 Cu at 2.53 Å, 7 Zn at 2.57 to 2.81 Å and 2 Ba at 3.67 Å", "Zn2": "3 Cu (1 at 2.43, 1 at 2.59 and 1 at 2.76 Å), 4 Zn (2 at 2.57 and 2 at 2.81 Å) and 4 Ba (1 at 3.40, 1 at 3.72 and 2 at 3.77 Å)", "Zn3": "1 Cu at 2.41 Å, 5 Zn at 2.44 to 2.80 Å and 3 Ba (1 at 3.34, 1 at 3.46 and 1 at 3.74 Å) [1 more Cu at 3.12 Å]"}, "lowest_mixture_of_other_formulas": [{"formula": "BaZn5", "space_group": "Cmcm", "share_of_atoms": 0.5, "formation_energy_eV_per_atom": -0.26, "structure_is_from": "the Materials Project"}, {"formula": "BaCu2Zn3", "space_group": "Cmcm", "share_of_atoms": 0.5, "formation_energy_eV_per_atom": -0.19, "structure_is_from": "Alexandria"}], "energy_above_that_mixture_meV_per_atom": 110}, "structure": {"cell": {"a": 16.07, "b": 6.568, "c": 4.786, "beta": 102.54}, "sites": [["Ba", "4i", 0.2192, 0, 0.1663], ["Cu", "4i", 0.4512, 0, 0.247], ["Zn", "4g", 0, 0.1958, 0], ["Zn", "4i", 0.3868, 0, 0.7378], ["Zn", "8j", 0.0865, 0.186, 0.5519]], "relaxed_in": "r²SCAN", "before_relaxation": {"source": "a calculated one from the Alexandria database", "space_group": "C2/m", "cell": {"a": 16.275, "b": 6.596, "c": 4.907, "beta": 102.84}, "sites": [["Ba", "4i", 0.2192, 0, 0.1705], ["Cu", "4i", 0.4587, 0, 0.2445], ["Zn", "4g", 0, 0.192, 0], ["Zn", "4i", 0.3775, 0, 0.7521], ["Zn", "8j", 0.0877, 0.1914, 0.5509]]}}, "notes_on_the_results": {"notes": ["DFT reaches this structure both by itself and after a learned potential has taken the relaxation's first steps. No distortion of lower symmetry was looked for, except any that an order of spins or orbitals brings, so the crystal may be unstable against one.", "No lower state came from starting with parallel spins."]}, "run_times": {"relaxation_and_ground_state": ["The learned potential PET-MAD, first guess at the structure, which DFT may not use (12 atoms): 11 s on 4 vCPUs (AMD EPYC).", "r²SCAN single point, 3 runs (12 atoms): from 25 s (48 k-points, spin-polarised) to 36 s (144 k-points, light settings) on 4 vCPUs (Intel Xeon), summing to 91 s.", "r²SCAN single point, 3 runs (12 atoms): from 6 s (144 k-points, spin-polarised, light settings) to 8 s (384 k-points) on 16 vCPUs (AMD EPYC), summing to 20 s.", "r²SCAN relaxation, 3 runs (12 atoms): from 13 s (64 k-points, 5 steps) to 33 s (168 k-points, 7 steps) on 16 vCPUs (Intel Xeon), summing to 66 s.", "r²SCAN single point with band energies (12 atoms, 192 k-points, bands at 268 k-points): 30 s on 16 vCPUs (Intel Xeon).", "Together these used 38 vCPU-minutes."]}}